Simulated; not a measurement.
{"formula": "LiNiPO4", "space_group": "Pnma", "property": "the optical frequencies, with the atoms that move in each", "method": {"name": "lattice dynamics at Γ, starting from the crystal as relaxed in PBE0", "program": "our DFT code", "run_in": "PBE0", "as_run": ["Our DFT code calculated the vibrations at Γ by perturbation theory in PBE0, for the relaxed crystal, in its magnetic order. The force constants come from a coarser k-mesh than usual, on which soft polar vibrations come out too soft."], "in_general": "The harmonic frequencies at the zone centre of the primitive cell are calculated in the ground state's own method and magnetic order, for a metal or an insulator. They leave out the longitudinal shift, anharmonicity and the rest of the zone, so they can't show that a crystal is stable. Against 15 or more crystals' measurements, r²SCAN's and HSE06's highest frequency was typically 2 or 3% off, more if soft. Our DFT code gives the force constants, or VASP the forces on displaced atoms, from which our own scripts take them. The scripts impose the crystal's symmetry and the acoustic sum rule, and find the modes."}, "notes": ["Our DFT code calculated the vibrations at Γ by perturbation theory in PBE0, for the relaxed crystal, in its magnetic order. The force constants come from a coarser k-mesh than usual, on which soft polar vibrations come out too soft."], "structure": {"cell": {"a": 10.049, "b": 5.858, "c": 4.675}, "sites": [["Li", "4a", 0, 0, 0], ["Ni", "4c", 0.225, 0.25, 0.4844], ["P", "4c", 0.4059, 0.25, 0.9178], ["O", "4c", 0.0486, 0.25, 0.7011], ["O", "4c", 0.4007, 0.25, 0.2426], ["O", "8d", 0.1654, 0.5423, 0.2772]], "relaxed_in": "PBE0", "starting_structure": "a measured one from the Crystallography Open Database"}, "values": {"lowest_optical_vibration_at_Γ_in_cm⁻¹": 111, "highest_vibration_at_Γ_without_the_longitudinal_shift_in_cm⁻¹": 1160}, "notes_on_the_results": {"notes": ["Optical vibrations at Γ in cm⁻¹, each with the element that has the largest share of its kinetic energy: 111 (53% Ni), 120 (60% Ni), 125 (41% O), 160 (53% O), 170 (71% Ni), 175 (65% Ni), 176 (70% O), 179 (45% O), 190 (84% O), 191 (81% Ni), 191 (39% O), 195 (79% Li), 196 (61% Ni), 198 (89% Ni), 204 (83% Li), 209 (57% Li), 222 (37% O), 231 (64% Li), 232 (53% Li), 238 (43% O), 242 (87% O), 251 (58% O), 252 (64% O), 253 (37% Li), 253 (78% O), 256 (53% O), 257 (55% Li), 279 (42% O), 280 (58% O), 298 (41% O), 302 (92% O), 303 (63% Li), 309 (52% Ni), 313 (54% Li), 319 (93% O), 321 (93% O), 321 (76% O), 344 (83% O), 350 (91% O), 358 (59% O), 361 (47% Li), 419 (98% O), 426 (78% Li), 427 (78% Li), 436 (98% O), 454 (91% O), 457 (96% O), 461 (87% O), 467 (98% O), 480 (83% Li), 489 (51% Li), 504 (66% O), 517 (97% O), 542 (67% O), 543 (65% O), 573 (67% O), 577 (79% O), 580 (79% O), 591 (82% O), 591 (82% O), 599 (79% O), 635 (77% O), 640 (66% O), 654 (68% O), 655 (79% O), 950 (98% O), 951 (99% O), 956 (98% O), 957 (98% O), 960 (59% O), 967 (58% O), 989 (58% O), 997 (57% O), 1023 (58% O), 1034 (58% O), 1043 (60% O), 1085 (58% O), 1085 (56% O), 1100 (58% O), 1111 (55% O), 1160 (56% O). In a polar crystal these are the transverse frequencies.", "Each element's frequency in cm⁻¹, if one of its atoms moved in every primitive cell, all in step, with the other atoms held, as a root mean square over sites and directions: Li 352, Ni 225, P 747 and O 604. The root mean square of all the frequencies at Γ, with the three acoustic ones as zero, is 559 cm⁻¹."]}, "run_times": {"this_calculation": ["Our DFT code, PBE0 DFPT Γ-point phonons with their ground state (28 atoms, 18 k-points, spin-polarised): 76 min on 32 vCPUs (Intel Xeon)."]}}